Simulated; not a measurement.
{"formula": "Ba2PrSbO6", "space_group": "R-3", "property": "Seebeck coefficient against doping and temperature", "of": {"carriers": "electrons"}, "method": {"name": "Boltzmann equation at a constant relaxation time, on HSE06's bands without spin–orbit coupling, as our own script fitted them to its levels and r²SCAN's", "program": "Our DFT code and BoltzTraP2 26.3.1", "known_error": "In our only tests with gaps over 1 eV in r²SCAN, on three oxides and TiCoSb, whose gaps reach 2.2 eV, it fell short of all 14 measured coefficients, typically by a third. Those tests were with spin–orbit coupling."}, "notes": ["BoltzTraP2 interpolated the bands from 318 k-points that symmetry leaves distinct, and misses further points near the edges by about 1 meV.", "Each mass is that of one parabolic band with as many electrons and the same conductivity or Seebeck coefficient.", "The values without an axis are for grains of all orientations side by side.", "While one sign of carrier conducts, the coefficient depends on how the relaxation time changes with energy, and not on its length. The second set of values has scattering in proportion to the density of states, which in doped crystals missed measurements by more, nearly always falling short, and sometimes had the wrong sign.", "Doping only moves the Fermi level in the static crystal's bands, which is crude at 10²¹ per cm³. Phonon drag and polarons are left out, and whether the crystal can be so doped or so heated isn't calculated.", "The remaining notes are on the crystal's structure and ground state.", "Pr is calculated as trivalent, with its 4f electrons held in the core, so their moment and levels are left out. Its PAW file is pslibrary's, regenerated with an added f projector that was set by agreement with VASP.", "Pr's filled 4f level can really lie above the anions' bands, and narrow the gap greatly.", "The gap in r²SCAN is usually too narrow, unless a real 4f level lies inside it.", "The ground state's values with spin–orbit coupling are our DFT code's without it, plus the changes that VASP finds in r²SCAN, since our DFT code can't add it with our PAW files that hold 4f electrons in the core."], "caution": "Some of these results are doubtful; see the notes after them.", "structure": {"cell": {"a": 6.116, "c": 14.831}, "sites": [["Ba", "6c", 0, 0, 0.2514], ["Pr", "3a", 0, 0, 0], ["Sb", "3b", 0, 0, 0.5], ["O", "18f", 0.0296, 0.4686, 0.2441]], "relaxed_in": "r²SCAN", "starting_structure": "a calculated one from the Materials Project"}, "values": {"net_doping_per_cm3": [1e+18, 1e+19, 1e+20, 1e+21], "seebeck_coefficient_microvolt_per_K": {"300 K": [-404, -225, -120, -36], "600 K": [-561, -368, -200, -70], "900 K": [-638, -441, -254, -99]}, "seebeck_coefficient_with_scattering_by_density_of_states_microvolt_per_K": {"300 K": [-315, -131, -32, -15], "600 K": [-432, -240, -93, -29], "900 K": [-515, -320, -149, -43]}, "seebeck_coefficient_by_axis_microvolt_per_K": {"a": {"300 K": [-404, -226, -121, -36], "600 K": [-562, -369, -200, -70], "900 K": [-639, -442, -255, -99]}, "c": {"300 K": [-402, -224, -118, -36], "600 K": [-558, -365, -198, -70], "900 K": [-636, -439, -253, -98]}}, "conductivity_over_relaxation_time_1e18_per_ohm_m_s": {"300 K": [0.069, 0.68, 6.1, 50], "600 K": [0.062, 0.61, 5.8, 48], "900 K": [0.056, 0.56, 5.4, 45]}, "conductivity_over_relaxation_time_by_axis_1e18_per_ohm_m_s": {"a": {"300 K": [0.069, 0.68, 6.1, 50], "600 K": [0.062, 0.61, 5.8, 48], "900 K": [0.056, 0.56, 5.4, 46]}, "c": {"300 K": [0.07, 0.69, 6.1, 48], "600 K": [0.061, 0.61, 5.7, 47], "900 K": [0.055, 0.55, 5.3, 44]}}, "fermi_level_above_the_conduction_band_bottom_eV": {"300 K": [-0.05, 0.02, 0.13, 0.36], "600 K": [-0.17, -0.05, 0.09, 0.35], "900 K": [-0.34, -0.16, 0.04, 0.33]}, "conductivity_mass_in_electron_masses": {"300 K": [0.41, 0.41, 0.46, 0.57], "600 K": [0.46, 0.46, 0.49, 0.59], "900 K": [0.51, 0.51, 0.52, 0.63]}, "seebeck_mass_in_electron_masses": {"300 K": [0.5, 0.55, 0.97, 1.2], "600 K": [0.84, 0.87, 1.0, 1.2], "900 K": [1.0, 1.0, 1.1, 1.2]}, "highest_power_factor_over_relaxation_time_1e10_W_per_m_K2_s": {"300 K": 9.6, "600 K": 28, "900 K": 49}, "doping_at_that_power_factor_per_cm3": {"300 K": 2e+20, "600 K": 4e+20, "900 K": 5e+20}, "seebeck_coefficient_at_that_power_factor_microvolt_per_K": {"300 K": -92, "600 K": -122, "900 K": -143}, "with_a_coefficient_of_at_least_100_microvolt_per_K": {"highest_power_factor_over_relaxation_time_1e10_W_per_m_K2_s": {"300 K": 9.5}, "doping_at_that_power_factor_per_cm3": {"300 K": 2e+20}, "seebeck_coefficient_at_that_power_factor_microvolt_per_K": {"300 K": -101}}, "gap_of_these_bands_eV": 5.71}, "ground_state": {"method": "r²SCAN", "program": "our DFT code", "energy_above_hull_meV_per_atom": 0, "magnetic_order_without_4f_moments": "none"}, "notes_on_the_results": {"notes": ["The bands are r²SCAN's, corrected by a fit to HSE06's own levels at 54 k-points. Near the edges the fit misses a point that is left out of it by about 3 meV, on average.", "The bands have a gap of 5.71 eV, against a gap of 4.77 eV in r²SCAN. The 4f electrons of Pr are held in the core. That leaves out their moments, which would scatter the carriers, and their levels, which may lie in the gap and trap them.", "Within 0.3 eV of their bottom, the conduction bands have minima at Γ (one valley) and at the zone-boundary point k = (0, 0.5, 1) (3 valleys, 0.10 eV higher). Here k is in the reciprocal axes of the conventional cell. Valleys with a barrier of under 15 meV between them count as one.", "These bands leave out spin–orbit coupling, which our DFT code can't give with the PAW files that we made to hold 4f in the core. It would change the coefficient wherever it splits or moves a band's edge. In VASP's r²SCAN, the bands have a gap of 4.75 eV with it, and a gap of 4.75 eV without.", "The highest power factor is sought among the dopings of 10¹⁷ to 10²¹ per cm³ that give the coefficient the carriers' own sign, and leave the Fermi level within 0.5 eV of the gap. At 300 K its coefficient is under 100 μV/K in size, so the carriers' own conduction of heat would leave a poor thermoelectric."]}, "run_times": {"this_property": ["Our DFT code, r²SCAN single point with band energies, 3 runs (10 atoms, 4×4×4 k-mesh): from 5 s (bands at 4 k-points) to 15 s (bands at 40 k-points) on 4 vCPUs (AMD EPYC), summing to 29 s.", "Our DFT code, r²SCAN single point with band energies, 2 runs (10 atoms, 4×4×4 k-mesh): 8 s (bands at 173 k-points) and 9 s (bands at 218 k-points) on 16 vCPUs (AMD EPYC).", "Gaussian-process model of a hybrid's correction to the bands, 3 runs: 2 to 3 s each on 4 vCPUs (Intel Xeon), summing to 8 s.", "Our DFT code, HSE06 single point with band energies, 2 runs (10 atoms, 3×3×3 k-mesh, light settings): 77 s (bands at 20 k-points) and 2.1 min (bands at 28 k-points) on 16 vCPUs (AMD EPYC).", "BoltzTraP2, band interpolation and Boltzmann transport (10 atoms, 15 bands, 318 irreducible k-points): 7 s on 4 vCPUs (Intel Xeon).", "BoltzTraP2, band interpolation and search for valleys (10 atoms, 15 bands, 318 irreducible k-points): 2 s on 4 vCPUs (Intel Xeon).", "Together these used 61 vCPU-minutes."]}}